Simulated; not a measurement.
{"formula": "BaNiO2", "space_group": "Cmcm", "property": "large polarons", "method": {"name": "r²SCAN+U (U = 2.4 eV on Ni), by Fröhlich's model and Feynman's solution of it, from the band masses, the Born charges and the vibrations at Γ", "program": "dft", "known_error": "In our tests on six simple semiconductors and halides, the electrons' coupling lay within 20% of the value that follows from measurements in five (listed by Devreese, arXiv:cond-mat/0004497) and was half of it in CuCl (whose measured phonon we took from memory), and holes, edges of d or f bands and compounds of Pb, Bi or Po weren't tested."}, "notes": ["Masses are in electron masses, at the polar phonons' energy from each band edge, and α is the Fröhlich coupling. The model leaves out short-range forces, which can trap a carrier whatever its α.", "The remaining notes are on the crystal's structure and ground state.", "In a compound of low-spin Fe, Co or Ni without moments, the gap in r²SCAN+U can be too wide as well as too narrow."], "caution": "Some of these results are doubtful; see the notes after them.", "values": {"electron_frohlich_coupling": 5.13, "electron_polaron_binding_meV": 146, "electron_polaron_mass_m_e": null, "hole_frohlich_coupling": 6.2, "hole_polaron_binding_meV": null, "hole_polaron_mass_m_e": null, "mean_longitudinal_polar_phonon_meV": 26}, "structure": {"cell": {"a": 5.73, "b": 9.231, "c": 4.749}, "sites": [["Ba", "4c", 0, 0.3456, 0.25], ["Ni", "4a", 0, 0, 0], ["O", "8g", 0.2196, 0.0804, 0.25]], "relaxed_in": "r²SCAN+U (U = 2.4 eV on Ni)", "starting_structure": "a calculated one from the Materials Project"}, "ground_state": {"method": "r²SCAN+U", "program": "dft", "energy_above_hull_meV_per_atom": 22, "magnetic_order": "none"}, "notes_on_the_results": {"notes": ["ε∞ is 4.58 and ε₀ is 32.6, and 1/ε∞ − 1/ε₀, as a mean over directions, is 0.177. The longitudinal polar modes that screen most lie between 8 and 75 meV. One mean stands for them only roughly.", "Electrons, at Γ: the conductivity mass is 1.3, and α uses ⟨√m⟩² = 1.4. Summed over the polar modes, α is 5.13, and with a mean phonon of 26 meV the length √(ħ/2mω) is 10.2 Å. The polaron is bound by 146 meV, and its mass is 6.8. With the band's anisotropy, the coupling is taken to add to the polaron's mass as α = 5.52 would in a round band. The polaron's mass counts as no value, since at so strong a coupling it rises steeply with any error in α, and the carrier may trap itself.", "Holes, at Γ: the conductivity mass is 1.5, and α uses ⟨√m⟩² = 2.2. Summed over the polar modes, α is 6.20, and with a mean phonon of 27 meV the length √(ħ/2mω) is 8.0 Å. The polaron is bound by 192 meV, and its mass is 150. With the band's anisotropy, the coupling is taken to add to the polaron's mass as α = 9.82 would in a round band. By direction and band, the masses run from about 0.59 to 9.1 or more, so one mass stands for them only roughly. The polaron's binding and mass count as no value, since so strongly coupled a carrier may well trap itself and hop, which a large polaron's model doesn't describe."]}, "run_times": {"this_property": ["r²SCAN+U DFPT Γ-point phonons, permittivity and Born charges with their ground state (8 atoms, 120 k-points, 480-point k-mesh for the field's response in a reduced basis): 2.3 min on 16 vCPUs (AMD EPYC).", "r²SCAN+U single point with band energies, 6 runs (8 atoms, 300 k-points): from 8 s (bands at 56 k-points) to 10 s (bands at 10 k-points) on 4 vCPUs (AMD EPYC), summing to 58 s.", "Together these used 41 vCPU-minutes."]}}